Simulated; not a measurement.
{"series": "Interstitials at the Frank partial of interstitial type in Si", "what_changes": "the defect", "about": "These values are gathered from the members' own records, and the series may have further members that aren't given here. A pair of members is compared in the methods that have both. The methods disagree on it if two put it in opposite orders, each by more than any stated margin, and it's otherwise too close to tell if one is within that margin. Signs are counted likewise. A percentage is null where the mean size is within the margin. Agreement between methods doesn't show that they're right.", "quantities": [{"quantity": "the binding energy at the best place found, with the Fermi level at mid-gap unless a note says otherwise, in eV (positive for attraction)", "methods_and_checks": ["Plane-wave PAW DFT, on periodic arrays of dislocations 1 to 4 nm apart. r²SCAN relaxed the structures, and the other methods are single points. This kind of calculation missed its small check against measurements. In Si, r²SCAN binds neutral O 44% and neutral B 90% more strongly than measured, and neutral Au 53% more weakly, though measurements average over sites. A weaker check of sites, mostly against images of nitride alloys, passed with 9 of 10: in eight cases in GaN, AlN and diamond (four from one experiment) r²SCAN puts the solute on the observed side of the core, as its size alone would, and in GaN it picks the dislocation that gathers more Al, but not the one that gathers more Mg. Binding energies in other hosts, and the charge levels, are unchecked."], "members": [{"member": "H", "note": "Its charge is 0 at the core and +1 in the perfect crystal.", "HSE06": 0.71, "dielectric-dependent r²SCAN hybrid": 0.82}, {"member": "He", "r²SCAN": 0.39, "HSE06": 0.37, "dielectric-dependent r²SCAN hybrid": 0.39}, {"member": "Li", "note": "Its charge is +1 at the core and +1 in the perfect crystal.", "r²SCAN": 0.3, "HSE06": 0.29, "dielectric-dependent r²SCAN hybrid": 0.3}, {"member": "Be", "note": "Its charge is 0 at the core and +1 in the perfect crystal.", "r²SCAN": 1.2, "HSE06": 1.23, "dielectric-dependent r²SCAN hybrid": 1.24}, {"member": "B", "note": "Its charge is −1 at the core and +1 in the perfect crystal.", "r²SCAN": 2.24, "HSE06": 2.2, "dielectric-dependent r²SCAN hybrid": 2.32}, {"member": "C", "r²SCAN": 2.61, "HSE06": 2.7, "dielectric-dependent r²SCAN hybrid": 2.63}, {"member": "N", "r²SCAN": 2.34, "HSE06": 2.36, "dielectric-dependent r²SCAN hybrid": 2.38}, {"member": "O", "r²SCAN": 1.39, "HSE06": 1.4, "dielectric-dependent r²SCAN hybrid": 1.42}, {"member": "F", "note": "Its charge is +1 at the core and +1 in the perfect crystal.", "r²SCAN": 1.19, "HSE06": 1.18, "dielectric-dependent r²SCAN hybrid": 1.2}, {"member": "Na", "note": "Its charge is +1 at the core and +1 in the perfect crystal.", "r²SCAN": 1.1, "HSE06": 1.09, "dielectric-dependent r²SCAN hybrid": 1.1}, {"member": "Mg", "note": "Its charge is 0 at the core and +2 in the perfect crystal.", "r²SCAN": 0.86, "HSE06": 0.78, "dielectric-dependent r²SCAN hybrid": 0.82}, {"member": "Al", "note": "Its charge is −1 at the core and +1 in the perfect crystal.", "r²SCAN": 1.52, "HSE06": 1.5, "dielectric-dependent r²SCAN hybrid": 1.58}, {"member": "Si", "note": "Its charge is 0 at the core and +2 in the perfect crystal.", "r²SCAN": 2.8, "HSE06": 2.82, "dielectric-dependent r²SCAN hybrid": 2.92}, {"member": "S", "r²SCAN": 2.22, "HSE06": 2.22, "dielectric-dependent r²SCAN hybrid": 2.28}, {"member": "Cl", "note": "Its charge is +1 at the core and +1 in the perfect crystal.", "r²SCAN": 2.17, "HSE06": 2.16, "dielectric-dependent r²SCAN hybrid": 2.22}, {"member": "Ar", "r²SCAN": 3.21, "HSE06": 2.92, "dielectric-dependent r²SCAN hybrid": 3.14}, {"member": "K", "note": "Its charge is +1 at the core and +1 in the perfect crystal.", "r²SCAN": 4.33, "HSE06": 4.23, "dielectric-dependent r²SCAN hybrid": 4.36}, {"member": "Ca", "note": "Its charge is +2 at the core and +2 in the perfect crystal.", "r²SCAN": 1.95, "HSE06": 1.89, "dielectric-dependent r²SCAN hybrid": 1.94}, {"member": "Ti", "note": "Its charge is 0 at the core and +1 in the perfect crystal. The main value in HSE06 and the dielectric-dependent r²SCAN hybrid is for another structure at the core, which was relaxed with 2 μB, while r²SCAN's has 0.", "r²SCAN": 0.67, "HSE06": 0.58, "dielectric-dependent r²SCAN hybrid": 0.63}, {"member": "V", "note": "Its charge is 0 at the core and +1 in the perfect crystal.", "r²SCAN": 0.61, "HSE06": 0.49, "dielectric-dependent r²SCAN hybrid": 0.57}, {"member": "Cr", "note": "Its charge is +1 at the core and +1 in the perfect crystal.", "r²SCAN": 0.38, "HSE06": 0.49, "dielectric-dependent r²SCAN hybrid": 0.42}, {"member": "Mn", "note": "Its charge is 0 at the core and +1 in the perfect crystal. The main value in HSE06 and the dielectric-dependent r²SCAN hybrid is for another structure at the core, which was relaxed with 5 μB, while r²SCAN's has 3.", "r²SCAN": 0.8, "HSE06": 0.85}, {"member": "Fe", "note": "Its charge is +1 at the core and +1 in the perfect crystal. Its record lists doubts.", "r²SCAN": 0.63, "HSE06": 0.51, "dielectric-dependent r²SCAN hybrid": 0.59}, {"member": "Co", "note": "Its charge is 0 at the core and +1 in the perfect crystal."}, {"member": "Ni", "r²SCAN": 0.79, "HSE06": 0.71, "dielectric-dependent r²SCAN hybrid": 0.76}, {"member": "Cu", "note": "Its charge is +1 at the core and +1 in the perfect crystal.", "r²SCAN": 0.6, "HSE06": 0.49, "dielectric-dependent r²SCAN hybrid": 0.57}, {"member": "Zn", "note": "Its charge is 0 at the core and +1 in the perfect crystal.", "r²SCAN": 1.34, "HSE06": 1.34, "dielectric-dependent r²SCAN hybrid": 1.38}, {"member": "Ga", "note": "Its charge is +1 at the core and +1 in the perfect crystal.", "r²SCAN": 1.46, "HSE06": 1.51, "dielectric-dependent r²SCAN hybrid": 1.53}, {"member": "Ge", "note": "Its charge is 0 at the core and +2 in the perfect crystal. Its record lists doubts.", "r²SCAN": 2.94, "HSE06": 2.96, "dielectric-dependent r²SCAN hybrid": 3.06}, {"member": "As", "note": "Its charge is +1 at the core and 0 in the perfect crystal.", "r²SCAN": 2.71, "HSE06": 2.8, "dielectric-dependent r²SCAN hybrid": 2.8}, {"member": "Zr", "note": "Its charge is 0 at the core and +1 in the perfect crystal.", "r²SCAN": 1.77, "HSE06": 1.66, "dielectric-dependent r²SCAN hybrid": 1.74}, {"member": "Mo", "r²SCAN": 0.76, "HSE06": 0.86, "dielectric-dependent r²SCAN hybrid": 0.77}, {"member": "Ru", "r²SCAN": 1.19, "HSE06": 1.14, "dielectric-dependent r²SCAN hybrid": 1.14}, {"member": "Pd", "r²SCAN": 1.04, "HSE06": 1.02, "dielectric-dependent r²SCAN hybrid": 1.07}, {"member": "Ag", "note": "Its charge is +1 at the core and +1 in the perfect crystal.", "r²SCAN": 1.05, "HSE06": 0.94, "dielectric-dependent r²SCAN hybrid": 1.01}, {"member": "La", "note": "Its charge is +1 at the core and +1 in the perfect crystal.", "r²SCAN": 3.73, "HSE06": 3.64, "dielectric-dependent r²SCAN hybrid": 3.8}, {"member": "Hf", "note": "Its charge is 0 at the core and +1 in the perfect crystal.", "r²SCAN": 1.81, "HSE06": 1.85, "dielectric-dependent r²SCAN hybrid": 1.84}, {"member": "Ta", "r²SCAN": 1.46, "HSE06": 1.57, "dielectric-dependent r²SCAN hybrid": 1.53}, {"member": "W", "r²SCAN": 1.22, "HSE06": 1.42, "dielectric-dependent r²SCAN hybrid": 1.28}, {"member": "Pt", "r²SCAN": 1.91, "HSE06": 1.87, "dielectric-dependent r²SCAN hybrid": 1.9}, {"member": "Au", "note": "Its charge is +1 at the core and +1 in the perfect crystal.", "r²SCAN": 2.05, "HSE06": 1.98, "dielectric-dependent r²SCAN hybrid": 2.02}]}]}